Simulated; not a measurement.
{"formula": "La11Y5O24", "space_group": "C2", "property": "Seebeck coefficient against doping and temperature", "of": {"carriers": "electrons"}, "method": {"name": "Boltzmann equation at a constant relaxation time, on r²SCAN's bands with spin–orbit coupling", "program": "The DFT code and BoltzTraP2 26.3.1", "known_error": "In our only tests with gaps over 1 eV in r²SCAN, on three oxides and TiCoSb, whose gaps reach 2.2 eV, it fell short of all 14 measured coefficients, typically by a third."}, "notes": ["BoltzTraP2 interpolated the bands from 123 k-points that symmetry leaves distinct, and misses further points near the edges by about 1 meV.", "Each mass is that of one parabolic band with as many electrons and the same conductivity or Seebeck coefficient.", "The values without an axis are for grains of all orientations side by side. In so low a symmetry the axes are the conductivity's principal ones, which are found anew at each doping and temperature.", "While one sign of carrier conducts, the coefficient depends on how the relaxation time changes with energy, and not on its length. The second set of values has scattering in proportion to the density of states, which in doped crystals missed measurements by more, nearly always falling short, and sometimes had the wrong sign.", "The highest power factor is sought among the dopings of 10¹⁷ to 10²¹ per cm³ that give the coefficient the carriers' own sign, and leave the Fermi level within 0.5 eV of the gap.", "Doping only moves the Fermi level in the static crystal's bands, which is crude at 10²¹ per cm³. Phonon drag and polarons are left out, and whether the crystal can be so doped or so heated isn't calculated.", "The remaining notes are on the crystal's structure and ground state.", "The gap in r²SCAN is typically 20 to 30% too narrow, by our tests."], "values": {"net_doping_per_cm3": [1e+18, 1e+19, 1e+20, 1e+21], "seebeck_coefficient_microvolt_per_K": {"300 K": [-440, -246, -88, -20], "600 K": [-531, -334, -153, -31], "900 K": [-584, -387, -198, -43]}, "seebeck_coefficient_with_scattering_by_density_of_states_microvolt_per_K": {"300 K": [-387, -198, -54, 1], "600 K": [-476, -280, -104, 6], "900 K": [-526, -329, -142, 3]}, "seebeck_coefficient_by_axis_microvolt_per_K": {"best conducting": {"300 K": [-440, -247, -87, -20], "600 K": [-531, -334, -154, -33], "900 K": [-584, -387, -198, -45]}, "second": {"300 K": [-439, -246, -88, -21], "600 K": [-531, -334, -153, -31], "900 K": [-584, -387, -198, -42]}, "third": {"300 K": [-440, -246, -88, -20], "600 K": [-531, -334, -153, -30], "900 K": [-584, -387, -198, -41]}}, "conductivity_over_relaxation_time_1e18_per_ohm_m_s": {"300 K": [0.041, 0.41, 3.8, 26], "600 K": [0.038, 0.38, 3.6, 24], "900 K": [0.035, 0.34, 3.3, 21]}, "conductivity_over_relaxation_time_by_axis_1e18_per_ohm_m_s": {"best conducting": {"300 K": [0.041, 0.41, 3.9, 26], "600 K": [0.039, 0.38, 3.6, 24], "900 K": [0.035, 0.35, 3.3, 21]}, "second": {"300 K": [0.041, 0.41, 3.8, 26], "600 K": [0.038, 0.38, 3.6, 24], "900 K": [0.035, 0.35, 3.3, 21]}, "third": {"300 K": [0.04, 0.4, 3.8, 25], "600 K": [0.037, 0.37, 3.5, 23], "900 K": [0.034, 0.34, 3.2, 20]}}, "fermi_level_above_the_conduction_band_bottom_eV": {"300 K": [-0.07, 0.0, 0.11, 0.43], "600 K": [-0.19, -0.07, 0.09, 0.42], "900 K": [-0.34, -0.16, 0.05, 0.4]}, "conductivity_mass_in_electron_masses": {"300 K": [0.69, 0.69, 0.74, 1.1], "600 K": [0.74, 0.74, 0.79, 1.2], "900 K": [0.81, 0.82, 0.86, 1.3]}, "seebeck_mass_in_electron_masses": {"300 K": [0.66, 0.66, 0.66, 0.67], "600 K": [0.67, 0.67, 0.68, 0.52], "900 K": [0.67, 0.67, 0.68, 0.48]}, "highest_power_factor_over_relaxation_time_1e10_W_per_m_K2_s": {"300 K": 3.2, "600 K": 8.4, "900 K": 14}, "doping_at_that_power_factor_per_cm3": {"300 K": 4e+19, "600 K": 1e+20, "900 K": 2e+20}, "seebeck_coefficient_at_that_power_factor_microvolt_per_K": {"300 K": -137, "600 K": -140, "900 K": -156}, "gap_of_these_bands_eV": 3.55}, "structure": {"cell": {"a": 15.718, "b": 11.13, "c": 11.132, "beta": 134.73}, "sites": [["La", "2a", 0, 0, 0], ["La", "2a", 0, 0.4984, 0], ["La", "2b", 0, 0.937, 0.5], ["La", "4c", 0.2164, 0.4661, 0.4687], ["La", "4c", 0.22, 0.9683, 0.9707], ["La", "4c", 0.2474, 0.7151, 0.7157], ["La", "4c", 0.2494, 0.2198, 0.779], ["Y", "2b", 0, 0.4321, 0.5], ["Y", "4c", 0.0005, 0.2191, 0.7487], ["Y", "4c", 0.0018, 0.7154, 0.7498], ["O", "4c", 0.0895, 0.5838, 0.4798], ["O", "4c", 0.0953, 0.8442, 0.9792], ["O", "4c", 0.0965, 0.0921, 0.7115], ["O", "4c", 0.0962, 0.3439, 0.2123], ["O", "4c", 0.1237, 0.3587, 0.7713], ["O", "4c", 0.1267, 0.0831, 0.2828], ["O", "4c", 0.1263, 0.8492, 0.4712], ["O", "4c", 0.1269, 0.5836, 0.974], ["O", "4c", 0.1284, 0.3151, 0.5094], ["O", "4c", 0.1344, 0.1244, 0.0101], ["O", "4c", 0.1348, 0.6225, 0.2612], ["O", "4c", 0.1353, 0.8141, 0.7584]], "relaxed_in": "r²SCAN", "starting_structure": "a guess, made by putting other elements into another crystal's structure, and relaxing or resizing it with learned potentials"}, "ground_state": {"method": "r²SCAN", "program": "dft", "energy_above_hull_meV_per_atom": 26, "magnetic_order": "none"}, "notes_on_the_results": {"notes": ["The bands have a gap of 3.55 eV, against a gap of 3.56 eV without spin–orbit coupling. r²SCAN puts empty f bands too low and filled ones too high, so these results would be unreliable if the narrow f bands of La lay near a band edge, which this calculation doesn't tell.", "Within 0.3 eV of their bottom, the conduction bands have minima at Γ (one valley)."]}, "run_times": {"this_property": ["r²SCAN+SOC single point with band energies, 4 runs (40 atoms, 16 k-points): from 75 s (bands at 5 k-points) to 8.8 min (bands at 67 k-points) on 16 vCPUs, summing to 17 min.", "BoltzTraP2, band interpolation and Boltzmann transport (40 atoms, 78 bands, 123 irreducible k-points): 8 s on 4 vCPUs (AMD EPYC).", "BoltzTraP2, band interpolation and search for valleys (40 atoms, 78 bands, 123 irreducible k-points): 3 s on 4 vCPUs (AMD EPYC).", "Together these used 4.7 vCPU-hours."]}}